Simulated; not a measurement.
{"material": "amorphous Ge₂₀Se₇₁S₉", "nominal_atomic_percent": {"Ge": 20.0, "S": 9.0, "Se": 71.0}, "how_its_cells_were_made": "A learned potential (a NEP) cooled 6 melts of about 100 atoms (starting temperature 1200 K) at 0.7 K/ps, under 0.3 GPa, and another, PET-MAD, annealed them. VASP, in r²SCAN+rVV10 without spin, then relaxed each glass's atoms and volume at 0 K. The melts were cooled under a load, which was chosen to bring six trial glasses near their measured densities. So fast a quench leaves more disorder than a real glass has, and the composition may really crystallise or unmix.", "cells": 6, "density": {"method": "The volume that VASP's r²SCAN+rVV10 gave after the learned potential's quench.", "known_error": "It was about 4% under the measured density in 32 chalcogenide glasses and films.", "g_per_cm3": 4.0}, "thermal_conductivity": {"method": "Calculated by the harmonic theory of Allen and Feldman, in r²SCAN+rVV10 without spin, by our plane-wave PAW DFT code. That relaxed each cell's atoms again at its volume, to 0.003 eV/Å, and found its force constants by perturbation theory, at 300 eV and Γ. They were interpolated to 4×4×4 wavevectors, with the long-ranged forces of the Born charges. A mode's diffusivity sums its couplings to the others by the heat flux, and we gave that sum's delta function a Gaussian's standard deviation of 0.39 to 0.4 meV, which is four spacings of the lower half of the modes. The modes have Bose–Einstein statistics, and the structure is frozen at every temperature. Anharmonicity, the long free paths of sound waves, any electrons' heat and a film's interfaces are left out.", "known_error": "It usually reads low, and it failed its check on changes. For about 35 chalcogenide glasses and films at room temperature, it gave a median of about 0.75 of the measured value, and 0.6 to 1.15 for eight in ten. Most bulk selenides read about 0.7, as did Ge₂Sb₂Te₅, the best-measured film, while one laboratory's films and two Te-rich glasses mostly read high. It followed the changes among bulk Ge–Ga–Se glasses, but among like tellurides it did worse than assuming none. Other temperatures are unchecked, and many such glasses soften or crystallise below 600 K.", "numerical_tests": "In tests on about ten chalcogenide cells, another k-point moved the value at 300 K by up to 4%, and the recommended 500 eV by about 1% at most. Leaving out the Born charges' forces lowered it by 2 to 6%. VASP's force constants, with our own sum, gave 7% more in one cell. Twice the atoms moved GeSe₂'s by −1 ± 3%.", "at_300_k_w_per_m_k": 0.132, "its_standard_error_over_the_cells": 0.004, "by_cell_at_300_k_w_per_m_k": {"1": 0.135, "2": 0.126, "3": 0.134, "4": 0.151, "5": 0.123, "6": 0.125}, "thermal_diffusivity_at_300_k_mm2_per_s": 0.104, "by_temperature_w_per_m_k": {"100 K": 0.121, "150 K": 0.127, "200 K": 0.13, "250 K": 0.131, "300 K": 0.132, "400 K": 0.133, "500 K": 0.134, "600 K": 0.134}}, "minimum_thermal_conductivity": {"method": "Cahill and Pohl's formula, for comparison, with the speeds of sound from Voigt's averages of VASP's r²SCAN+rVV10 elastic constants. For those a learned potential proposed how the ions follow a strain.", "known_error": "It reads high. For about 35 chalcogenides, the value at 300 K was a median 1.3 times the measured one, and 1.1 to 2.1 for eight in ten. Such cells' Young's moduli average about 14% under the measured ones, so the speeds are probably a little low.", "longitudinal_and_transverse_speeds_km_per_s": [2.06, 1.1], "at_300_k_w_per_m_k": 0.24, "at_high_temperature_w_per_m_k": 0.24}, "thermodynamics": {"method": "Our harmonic sums over the same r²SCAN+rVV10 modes of our DFT code, at constant volume.", "known_error": "They weren't checked against measurements. They leave out anharmonicity, expansion, the glass transition and the configurational entropy.", "heat_capacity_j_per_g_k": {"100 K": 0.225, "150 K": 0.271, "200 K": 0.296, "250 K": 0.31, "300 K": 0.318, "400 K": 0.327, "500 K": 0.331, "600 K": 0.334}, "vibrational_entropy_at_300_k_j_per_k_and_mole_of_atoms": 40.4, "zero_point_energy_mev_per_atom": 29.1}, "vibrations": {"method": "Our sums over the same harmonic r²SCAN+rVV10 modes and Allen–Feldman diffusivities of our DFT code, with the cells pooled. A participation ratio is 1 where all atoms share a mode's energy equally.", "known_error": "They weren't checked against measurements. In four cells of various glasses, VASP's wavenumbers agreed within about 5 cm⁻¹ (root mean square). So small a cell describes the lowest band poorly, and overstates a localised mode's participation ratio.", "columns": ["per cent of the modes", "their mean diffusivity in mm²/s", "per cent of the conductivity at 300 K", "their mean participation ratio at Γ", "per cent of the infrared intensity at Γ, by the Born charges of every cell"], "by_wavenumber_per_cm": {"0 to 50": [17.4, 0.276, 49.2, 0.45, 0.7], "50 to 100": [24.1, 0.143, 35.1, 0.43, 3.2], "100 to 150": [16.1, 0.059, 9.6, 0.29, 4.7], "150 to 200": [4.9, 0.012, 0.6, 0.09, 2.4], "200 to 250": [10.3, 0.011, 1.0, 0.09, 14.8], "250 to 300": [17.9, 0.024, 3.8, 0.14, 41.4], "300 to 350": [4.8, 0.011, 0.4, 0.07, 15.5], "350 to 400": [3.5, 0.007, 0.2, 0.03, 15.0], "400 to 450": [1.0, 0.004, 0.0, 0.03, 2.4], "450 to 500": [0.1, 0.0, 0.0, 0.02, 0.0]}}, "dielectric_response": {"method": "Perturbation theory in r²SCAN+rVV10 by our DFT code, on one shifted k-point, with the ions' part from the harmonic modes at Γ. One soft mode can dominate that part in a cell, so these are medians over every cell.", "known_error": "These weren't checked against measurements, and defect levels in a quenched cell's gap can inflate them. In 99 chalcogenide cells the electronic constant was a median 6% above that of a method in VASP, and the static one 9%.", "electronic_dielectric_constant": 6.23, "static_dielectric_constant": 7.75, "mean_born_charges_e": {"Ge": 2.35, "S": -1.22, "Se": -0.51}}, "run_times": ["r²SCAN+rVV10 relaxation, perturbation theory with a field and Allen–Feldman sums in our DFT code, 6 runs (100 atoms): 957 to 1,102 s each on 16 vCPUs (AMD EPYC)."]}